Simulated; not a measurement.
{"formula": "KCeAuTe3", "space_group": "P2_1/m", "property": "magnetic ground state among collinear orders", "method": {"name": "r²SCAN+rVV10", "program": "dft", "known_error": "On compounds of Ce, Yb and the actinides in our tests, it told rightly whether a magnet has a net moment or is an antiferromagnet in 29 of 41, and gave moments to 30 of 43 that have no magnetic order. Its competing phases and elements may have used any of our builds. Put on one zero, their energies agreed within 0.13 meV per atom in nine of ten, but about one magnetic run in fifty ended in another state."}, "notes": ["The moments are spins alone, and a site's is that within a sphere whose radius is about 0.4 of its atom's shortest bond.", "The values with spin–orbit coupling rest on a further run, with no atom moved and the spins started along c. All the others leave it out.", "r²SCAN leaves the 4f electron of trivalent Ce at the Fermi level, which can make an insulator a metal. A partly filled 4f shell has several states in r²SCAN, and a calculation can end in one that is up to 0.1 eV per atom above the lowest.", "r²SCAN+rVV10 can give a metal moments that are too large, or that the real one lacks, and can choose the wrong order.", "The moment on Ce is the spin alone, without the orbital moment, which opposes the spin and is usually larger."], "caution": "Some of these results are doubtful; see the notes after them.", "values": {"magnetic_order": "antiferromagnetic", "kind_of_order_is_decided_in_this_method": false, "net_moment_μB_per_formula_unit": 0.0, "site_moments_μB": {"Ce": [0.4, -0.4]}, "with_spin_orbit": {"sizes_of_spin_moments_μB": {"Ce": 0.3}, "net_spin_moment_μB_per_formula_unit": 0.0}, "without_it_on_the_same_k_points": {"sizes_of_spin_moments_μB": {"Ce": {"from": 0.11, "to": 0.49}}, "net_spin_moment_μB_per_formula_unit": 0.16}, "list_of_orders": [{"order": "the ground state's order (spins opposed in none of the Ce–Ce pairs at 4.39 Å, all at 4.60 Å, all at 7.90 Å and all at 7.94 Å)", "energy_meV_per_magnetic_atom": -2.4}, {"order": "spins opposed in none of the Ce–Ce pairs at 4.39 Å, all at 4.60 Å, none at 7.90 Å and all at 7.94 Å", "energy_meV_per_magnetic_atom": -2.0}, {"order": "spins opposed in none of the Ce–Ce pairs at 4.39 Å, all at 4.60 Å, none at 7.90 Å and none at 7.94 Å", "energy_meV_per_magnetic_atom": -1.5}, {"order": "spins opposed in none of the Ce–Ce pairs at 4.39 Å, all at 4.60 Å, all at 7.90 Å and none at 7.94 Å", "energy_meV_per_magnetic_atom": -1.4}, {"order": "parallel spins", "energy_meV_per_magnetic_atom": 0}, {"order": "spins opposed in all of the Ce–Ce pairs at 4.39 Å, half at 4.60 Å, half at 7.90 Å and half at 7.94 Å", "energy_meV_per_magnetic_atom": 5.6}]}, "structure": {"cell": {"a": 9.483, "b": 4.391, "c": 10.223, "beta": 107.99}, "sites": [["K", "2e", 0.2065, 0.25, 0.2424], ["Ce", "2e", 0.6875, 0.25, 0.162], ["Au", "2e", 0.0899, 0.25, 0.5864], ["Te", "2e", 0.0943, 0.25, 0.8619], ["Te", "2e", 0.5479, 0.25, 0.8404], ["Te", "2e", 0.7634, 0.25, 0.4749]], "relaxed_in": "r²SCAN+rVV10", "starting_structure": "a calculated one from the Alexandria database"}, "ground_state": {"method": "r²SCAN+rVV10", "program": "dft", "energy_above_hull_meV_per_atom": 56}, "notes_on_the_results": {"notes": ["By their coarse meshes of k-points, the list's energies can be several meV off.", "The magnetic order is undecided, since the lowest states are too close to rank with confidence. The values are for one of them. Spins are parallel out to 4.39 Å, and opposed in all of the Ce–Ce pairs at 4.60 Å. The spins form alternating (100) layers, 3.4 to 5.6 Å apart.", "This is the lowest state found from ten collinear starts. The list's distances and energies, per Ce, are from rougher runs with fewer k-points, on the structure relaxed from parallel spins. With the full k-points, and relaxed only where that promised a gain, this state lies 2.2 meV per Ce below parallel spins. Relaxing this order promised next to no gain, so its structure is the one to which the parallel start relaxed. The list leaves out further states, from −0.6 up.", "Spin–orbit coupling takes the ground state's density of states at the Fermi level from 0.55 to 0.78 per eV per atom. So large a change may come from a sharp peak, and is then unreliable."]}}